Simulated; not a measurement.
{"film": "amorphous In–Ga–Zn oxide (In:Ga:Zn = 2:1:1)", "defect": "an oxygen vacancy", "method": "Plane-wave PAW DFT in VASP 6.6.1, with the potentials In_d, Ga_d_GW, Zn, O and H, at 450 eV, in a periodic amorphous cell of about 72 metal atoms, made self-consistent at the one k-point (¼, ¼, ¼). Each run begins with a rough one in PBEsol, which in a charged cell gives a BRMIX warning, as it starts from neutral atoms. Every run is a single point at a structure that r²SCAN relaxed in our DFT code, in a cell that a learned potential had quenched. A defect's structure is a minimum from a search about one site. It needn't be the lowest there, nor its charge the stable one. The cell has one defect for about 100 O, and a uniform background cancels any charge. Its O are matched to the perfect film's by the least movement, which also names any vacant site, and a distance from the defect is from the nearest of that site and its H. r²SCAN and LAK are meta-GGAs, and HSE06 is a screened hybrid. A quadrupole coupling, as NMR sees it, is C_Q = eQV_zz/h, where V_zz is the largest principal value in size of the electric field gradient at the nucleus, with the atoms at rest and no spin. η is that tensor's asymmetry, from 0 to 1, and near 1 the sign of C_Q means little. Q is 2.85783 for ²H, −25.58 for ¹⁷O, 772 for ¹¹⁵In, 107 for ⁷¹Ga and 122 for ⁶⁷Zn, in mb (Pyykkö, Mol. Phys. 116, 1328, 2018), the last good to 8%. The cores are frozen, so their polarisation is left out. The atoms described are any H, any hydroxyl's O, the nearest metal to any H on metal and, where electrons are trapped, the nearby metal or pair of metals whose spheres gain most s electrons in r²SCAN. Beside an H, those must also match the metals that hold the electrons in our DFT code. If that leaves no O or no metal, the most changed one is added, which is that within 4 Å whose 1s level the defect moves most, up or down. In, Ga and Zn count as bonded to O within 2.65, 2.35 and 2.5 Å, and to H within 2.45, 2.2 and 2.25, and H to O within 1.3.", "film's_making": "The film is modelled by 8 cubic, periodic and stoichiometric cells of 171 atoms, with no surface and no hydrogen of their own. A learned potential cooled each from a melt, at 10 K/ps from 1,900 to 700 K, at no pressure. r²SCAN relaxed the cells to zero pressure, though a cube keeps a shear stress of about 1 GPa, and aged them: it put a vacancy (neutral, and +2) or a proton at each O, or a hydride beside each metal atom, relaxed, undid that and relaxed again, and kept any form that was over 0.04 eV lower with no O–O or metal–metal bond. A wider search can still find lower ones. A sputtered or ALD film isn't made so, and its structure may differ.", "known_errors": "Against PySCF's r²SCAN with all electrons in 11 small molecules, the gradients at In, Ga and Zn were on average 10 to 12% too small with the usual potentials, and 2 to 4% with semicore ones, which free the next s and p shells. With either they were about 4% too small at O, and 3% too large at H. In four cells of amorphous InGaZnO₄, semicore potentials raised In's by 10%, Ga's by 9% and Zn's by 4%. No value here is corrected for that. In five defects' cells with the usual potentials, a cutoff of 600 eV or four k-points moved an element's in r²SCAN by under 1% on average. No larger cell was tried, and no second code has repeated a film.", "lab_check": "Against seven measured couplings of Zn, Ga and O in crystalline oxides and hydroxides, r²SCAN's median miss was 20%, which misses our bar of 15%, LAK's 20% and HSE06's 18%. r²SCAN's were 20 to 26% too small at three Ga, 43% at the one Zn, and up to 17% too large at three O. With semicore potentials, which we tried afterwards, its median miss was 18%. We found none at In or H, or in a film.", "series": "Quadrupole couplings: oxygen vacancies in amorphous In–Ga–Zn oxide (In:Ga:Zn = 2:1:1)", "cell": {"name": "cell 8, site 120", "atoms_with_no_defect": "In36 Ga18 Zn18 O99", "side_Å": 12.94, "film's_density_g/cm³": 6.1}, "charge": "0", "metals_about_the_vacant_site_in_the_perfect_film": "InGa2", "atoms_within_4_Å_of_the_defect_or_described_below,_by_their_numbers_in_this_cell,_xyz_in_Å": "the vacant site: 0.00 0.00 0.00; In 23: -0.52 0.78 1.31; Ga 37: 1.66 -0.18 0.23; O 137: -1.92 0.71 -0.46; Ga 40: -1.28 -0.33 -1.81; O 162: 1.95 0.93 -1.34; O 142: -1.01 -2.05 -1.26; O 84: 2.14 -1.95 -0.25; O 145: 0.70 2.64 1.17; O 92: -2.25 -0.42 1.92; O 116: -0.31 3.04 -1.40; Zn 55: -3.30 -0.70 0.22; O 76: -0.46 0.29 -3.34; O 87: 3.26 0.40 0.96; Zn 67: -2.08 2.79 -0.53; In 16: 0.93 -3.13 -1.56; In 9: 0.87 2.08 -2.89; O 149: -0.57 1.72 3.35; O 123: 1.33 -0.67 3.52; Zn 70: 2.81 -0.23 -2.71; Ga 49: 0.73 3.89 -0.14; O 161: 1.75 -1.82 -3.10", "nuclei": [{"nucleus": "¹⁷O of atom 137", "is": "the most changed O within 4 Å", "neighbours_(and_how_many_O_each_metal_has)": "Ga at 1.82 Å (4 O), Zn at 2.08 Å (4 O), Zn at 2.09 Å (4 O), In at 2.26 Å (4 O)", "from_the_defect_Å": 2.1, "in_the_perfect_film": "Ga at 1.92 Å (5 O), Ga at 1.98 Å (5 O), Zn at 2.04 Å (4 O), In at 2.29 Å (6 O)", "moved_from_there_Å": 0.52, "in_the_perfect_film_in_r²SCAN": {"C_Q_MHz": 1.49, "η": 0.87}, "C_Q_MHz": {"r²SCAN": 2.51, "LAK": 2.48, "HSE06": 2.55}, "η": {"r²SCAN": 0.71, "LAK": 0.67, "HSE06": 0.79}}, {"nucleus": "¹¹⁵In of atom 23", "is": "a metal with a share of the trapped electrons", "neighbours": "O at 2.19, 2.23, 2.25 and 2.26 Å; nearest metal Ga at 2.61 Å", "from_the_defect_Å": 1.61, "in_the_perfect_film": "O at 2.11, 2.12, 2.18, 2.23, 2.29 and 2.29 Å; nearest metal In at 3.15 Å", "moved_from_there_Å": 0.81, "s_electrons_gained_in_r²SCAN": 0.14, "in_the_perfect_film_in_r²SCAN": {"C_Q_MHz": 240, "η": 0.61}, "C_Q_MHz": {"r²SCAN": 242, "LAK": 246, "HSE06": 256}, "η": {"r²SCAN": 0.72, "LAK": 0.79, "HSE06": 0.76}}, {"nucleus": "⁷¹Ga of atom 37", "is": "a metal with a share of the trapped electrons", "neighbours": "O at 1.85, 1.90 and 1.94 Å; nearest metal In at 2.61 Å", "from_the_defect_Å": 1.68, "in_the_perfect_film": "O at 1.81, 1.82, 1.89 and 1.89 Å; nearest metal Zn at 3.11 Å", "moved_from_there_Å": 0.23, "s_electrons_gained_in_r²SCAN": 0.1, "in_the_perfect_film_in_r²SCAN": {"C_Q_MHz": -25.4, "η": 0.77}, "C_Q_MHz": {"r²SCAN": -20.6, "LAK": -22.3, "HSE06": -21.6}, "η": {"r²SCAN": 0.61, "LAK": 0.57, "HSE06": 0.61}}], "other_atoms_within_4_Å": {"columns": "the atom (and its neighbours), its distance from the defect in Å, C_Q in MHz in the perfect film in r²SCAN, the same here in r²SCAN, LAK and HSE06, and η here in r²SCAN", "rows": ["Ga 40 (4 O, was 5 O) 2.24 11.2 31.1 31.3 32.2 0.24", "O 162 (In2GaZn) 2.54 2.37 2.36 2.22 2.49 0.52", "O 142 (InGa2) 2.61 5.37 4.97 4.68 5.18 0.51", "O 84 (In2Ga) 2.91 4.87 5.06 4.67 5.34 0.22", "O 145 (In2Ga) 2.97 4.42 5.01 4.67 5.21 0.14", "O 92 (In3Zn) 2.98 -2.05 1.83 1.70 1.94 0.97", "O 116 (InGaZn) 3.36 5.41 5.93 5.64 6.09 0.18", "Zn 55 (4 O) 3.38 21.7 24.3 24.8 24.8 0.88", "O 76 (In3Ga) 3.39 3.46 3.77 3.53 3.95 0.88", "O 87 (In2Ga, was InGa) 3.42 4.15 3.75 3.41 4.01 0.33", "Zn 67 (4 O) 3.52 -31.1 24.4 24.9 24.8 0.31", "In 16 (6 O) 3.62 -98 -123 -123 -130 0.78", "In 9 (6 O) 3.67 -91 115 115 121 0.88", "O 149 (In3Ga) 3.81 2.10 2.75 2.64 2.86 0.61", "O 123 (In3) 3.82 4.30 4.39 4.04 4.73 0.51", "Zn 70 (4 O) 3.91 -20.3 -18.8 -19.1 -19.8 0.35", "Ga 49 (4 O) 3.96 15.4 -11.9 -11.9 -12.4 0.73", "O 161 (In3Zn) 4.00 -3.02 -2.61 -2.52 -2.62 0.72"]}, "run_times": ["r²SCAN ground state, with core levels and field gradients, in VASP, 2 runs (170 to 171 atoms): 610 to 1,074 s each on 16 vCPUs (AMD EPYC, Intel Xeon).", "LAK ground state, with core levels and field gradients, in VASP (170 atoms): 694 s on 16 vCPUs (Intel Xeon).", "HSE06 ground state, with core levels and field gradients, in VASP (170 atoms): 3,127 s on 16 vCPUs (Intel Xeon)."]}